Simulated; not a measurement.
{"formula": "Mo3Te4Se2", "space_group": "P3m1", "property": "lattice thermal conductivity", "of": {"temperature_K": 300}, "method": {"name": "harmonic phonons by finite displacements in r²SCAN+rVV10", "program": "Our DFT code for the forces and phonopy 4.13 for the interpolation, with our own scripts for the force constants and sums", "known_error": "In our tests of r²SCAN, 11 of 136 crystals with a measured structure had an imaginary mode, and in 7 crystals whose lowest mode was at 20i to 73i cm⁻¹, VASP's lay within 9 cm⁻¹ of it."}, "notes": ["The values leave out spin–orbit coupling."], "caution": "Some of these results are doubtful; see the notes after them.", "values": {"conductivity_W_per_m_K": null}, "structure": {"cell": {"a": 3.457, "c": 21.417}, "sites": [["Mo", "1a", 0, 0, 0], ["Mo", "1a", 0, 0, 0.3479], ["Mo", "1b", "1/3", "2/3", 0.6648], ["Te", "1a", 0, 0, 0.5795], ["Te", "1a", 0, 0, 0.7501], ["Te", "1b", "1/3", "2/3", 0.0853], ["Te", "1b", "1/3", "2/3", 0.9147], ["Se", "1b", "1/3", "2/3", 0.2728], ["Se", "1b", "1/3", "2/3", 0.4232]], "relaxed_in": "r²SCAN+rVV10", "starting_structure": "a calculated one from the Alexandria database"}, "ground_state": {"method": "r²SCAN+rVV10", "program": "our DFT code", "energy_above_hull_meV_per_atom": 38, "magnetic_order": "none"}, "notes_on_the_results": {"notes": ["No conductivity was calculated, since the Boltzmann equation needs every phonon to be real.", "There are imaginary modes at 1 of the 4 wavevectors that were calculated. The lowest calculated mode is 9i cm⁻¹ at A. It has 46% of its kinetic energy on Te, 31% on Mo and 23% on Se, and moves the atoms mostly perpendicular to c. So the crystal would probably distort at 0 K, unless zero-point motion prevents it. Heat can make such a structure stable, which harmonic phonons can't show.", "The remaining notes are on the crystal's structure and ground state.", "In r²SCAN+rVV10, a gap as narrow as this crystal's is often half the real one, or less."]}, "run_times": {"this_property": ["Our DFT code, r²SCAN+rVV10 single point (9 atoms, 288 k-points): 27 s on 4 vCPUs (AMD EPYC).", "Our DFT code, r²SCAN+rVV10 single point, 63 runs: from 18 s (9 atoms, 288 k-points) to 62 s (18 atoms, 144 k-points) on 16 vCPUs (AMD EPYC), summing to 40 min.", "Our DFT code, r²SCAN DFPT permittivity and Born charges with their ground state (9 atoms, 225 k-points, further k-points of its own for the field's response): 86 s on 16 vCPUs (AMD EPYC).", "phonopy, phonon spectrum and thermal properties from given force constants (9 atoms): 2 s on 4 vCPUs (Intel Xeon).", "phonopy, phonon density of states from given force constants (9 atoms): 1 s on 4 vCPUs (Intel Xeon).", "Together these used 11 vCPU-hours."]}}